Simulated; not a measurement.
{"formula": "Sr2GaSbO6", "space_group": "I4/m", "property": "point defect", "of": {"defect": "O vacancy", "site": ["O", "4e", 0, 0, 0.2513]}, "method": {"name": "HSE06 supercell at one k-point, with the atoms held where r²SCAN left them after a search in PBEsol, and corrected for its size", "program": "VASP 6.6.1, with our DFT code for the band gap and the permittivities, and pydefect 0.10.1 for the correction", "known_error": "Seven anion vacancies' levels were 0.5 eV from measured ones on average."}, "notes": ["VASP then ran HSE06 on three of the defect's structures and on the perfect cell, with the atoms held. Those are the states that were stable in r²SCAN or might become so, and the hybrid hasn't tested any other charge. The valence-band top is the perfect cell's highest level, moved by r²SCAN's step from its k-point to the true top, and the gap of 3.2 eV is HSE06's by our DFT code. These values leave out spin–orbit coupling, which hardly changes the ground state's gap.", "The remaining notes are on the crystal's structure and ground state.", "The gap in r²SCAN is typically 20 to 30% too narrow, by our tests."], "caution": "Some of these results are doubtful; see the notes after them.", "values": {"host_band_gap_eV": 3.23, "stable_charges": [2, 0], "further_charges_may_be_stable": true, "transition_levels": [{"charges": "+2/0", "above_valence_band_eV": 2.4, "below_conduction_band_eV": 0.84}]}, "structure": {"cell": {"a": 5.535, "c": 7.961}, "sites": [["Sr", "4d", 0, 0.5, 0.25], ["Ga", "2a", 0, 0, 0], ["Sb", "2b", 0, 0, 0.5], ["O", "4e", 0, 0, 0.2513], ["O", "8h", 0.2151, 0.2847, 0]], "relaxed_in": "r²SCAN", "starting_structure": "a calculated one from the Materials Project"}, "ground_state": {"method": "r²SCAN", "program": "our DFT code", "energy_above_hull_meV_per_atom": 0, "magnetic_order": "none"}, "notes_on_the_results": {"notes": ["Charges from +2 to 0 were calculated, in a supercell of 60 atoms whose images lie 9.6 Å apart. There, at one mean-value k-point, away from Γ, VASP relaxed eight defect structures with PBEsol, and then, with r²SCAN, the best at each charge that the defect held. A relaxation stops, often at its first step in the second functional, once it is predicted to gain under 4 meV more in the first or 8 meV in the second, and that gain is counted. One that runs out of steps may have up to 50 meV left. The size correction (after Kumagai and Oba) uses a static permittivity of 17.3 to 17.6 by axis. Of two sites it is on the one that is lowest at a charge of +2, by 0.11 eV in PBEsol. Its other charges were started only there, and on another site its levels may differ.", "As the Fermi level rises through the gap, the defect's charge goes from +2 to 0. (+2/0) lies 2.40 eV above the valence-band top and 0.84 eV below the conduction-band bottom. It takes more than one electron at once, but there the charge +1 lies 0.05 eV higher, so near that a negative U isn't shown. No negative state was found to be stable in the gap.", "Counting from the valence-band top, the study from r²SCAN's energies, in the same gap, has (+2/+1) at 2.37 eV; (+1/0) at 2.43 eV.", "At a charge of +2, its nearest Sb (at first 1.98 Å away) moves about 0.15 Å outwards, and its nearest Ga (at first 2.00 Å away) moves about 0.2 Å outwards. At a charge of 0, its nearest Sb (at first 1.98 Å away) moves about 0.15 Å inwards, and its nearest Ga (at first 2.00 Å away) moves about 0.15 Å outwards.", "No run was made at a negative charge, since the search stops where PBEsol shows no level of the defect's own for more electrons, so such a state isn't ruled out.", "HSE06 often makes so wide a gap too narrow, by a few tenths of an eV or, in the widest, by over 2 eV, so levels may lie further from one edge or both than is given, and one just inside the true gap may be missed."]}, "run_times": {"this_property": ["Our DFT code, HSE06 single point with band energies (10 atoms, 4×4×4 k-mesh, bands at 2 k-points): 12 s on 16 vCPUs (AMD EPYC).", "Our DFT code, r²SCAN single point with band energies (10 atoms, 6×6×6 k-mesh, bands at 4 k-points): 12 s on 4 vCPUs (Intel Xeon Platinum 8259CL).", "Our DFT code, r²SCAN DFPT Γ-point phonons, permittivity and Born charges with their ground state (10 atoms, 5×5×5 k-mesh, further k-points of its own for the field's response): 45 s on 4 vCPUs (AMD EPYC 9R45).", "pydefect, finite-size charge corrections, 9 runs: 2 to 3 s each on 4 vCPUs, summing to 20 s.", "Its runs, timed or not, include those on the perfect crystal, and the semilocal search for the defect's structures."]}}